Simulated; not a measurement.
{"title": "A matched pair for the selective deposition of HfO₂: Hf(OiPr)₄, with SiMe₃(NMe₂) as the inhibitor, on Cu(111) and on HfO₂", "precursor": "Hf(OiPr)₄ [tetraisopropoxohafnium]", "inhibitor": "SiMe₃(NMe₂) [(dimethylamino)trimethylsilane]", "co-reactant": "H₂O [water]", "series": ["Selective deposition: each precursor, after SiMe₃(NMe₂) [(dimethylamino)trimethylsilane], on two surfaces. The first is bare Cu(111), and the second is amorphous HfO₂ with 6.7 OH per nm²", "Selective deposition: Hf(OiPr)₄ [tetraisopropoxohafnium], after each inhibitor, on two surfaces. The first is bare Cu(111), and the second is amorphous HfO₂ with 6.7 OH per nm²"], "method": "Plane-wave PAW DFT, on periodic slabs. Learned potentials quenched any glass and proposed the poses and paths, and r²SCAN+rVV10 refined the lowest, so it gives the structures, bond lengths and charges. The other functionals' energies are single points on those structures, with hybrids only where the slab has a gap. A lower pose or path may exist, and only a few sorts of first reaction were searched. On a layer those were up to three sorts at what is left of the surface, and one attack on the inhibitor.", "known_errors": "Such calculations failed our test of whether they predict a measured selectivity. A kinetic rule, which we fixed beforehand, turned their energies into a call of growth on one surface, on the other, or with no selectivity. It was right for 22 of 50 published cases (44%), where always saying “no selectivity” is right for 25. Of the 25 selective cases it got 6 and had 3 backwards, and it called 9 of the other 25 selective. Where all the functionals agreed it was right for 19 of 38. On 24 further cases it got 11, as does that same guess. This tests the slabs, the energies and that rule together, and says nothing of any one energy's accuracy. The simpler comparisons of rates that are given here weren't tested themselves, and neither they nor the methods' agreement should be read as a forecast of whether or where a film grows. Each surface is one small, ideal patch, which is taken to stay as it is. A rate is that of the most reactive site that was found, however scarce, so a face with few such sites can seem as reactive as one with many. Steps, grain boundaries, dirt, later reactions, the precursor's decomposition in the gas and the growth of nuclei are left out, so a ratio of first steps' rates isn't a film's selectivity. This method's transition states missed our check against measurements: r²SCAN+rVV10 put 18 of 19, mostly of small molecules on silicon and metals, lower against the gas than experiments do, and was off by 0.38 eV on average (76% of their mean size, or 3.7 decades in a rate at 250 °C), and rev-vdW-DF2 by 0.30 eV (59%). A second check judged r²SCAN+rVV10's mean errors by pass marks that we fixed beforehand. Its measurements are mostly of small molecules, and its desorptions mostly of weakly bound ones, near 200 K. The 55 free-energy barriers to desorption from metals were 22% off, mostly too high, which passes, but is no better than guessing one value for all (rev-vdW-DF2 was 30% off, mostly too low, and misses). Without Au and Ag r²SCAN+rVV10's error is 32%, which would miss. The 31 on bare oxides and graphite were 18% off, which passes (rev-vdW-DF2 was 29% off, and misses). The 20 prefactors of desorption were 1.5 decades off, mostly too high, which only just passes, but is no better than guessing one value for all. The 16 free-energy barriers to a first reaction on metals were 26% off, mostly too low, which misses (rev-vdW-DF2 was 26% off, mostly too low, and misses). The 14 free-energy barriers to a layer's decomposition on metals were 51% off, mostly too high, which misses, and is no better than guessing one value for all (rev-vdW-DF2 was 50% off, and misses). The worst was four times too high, in a perfect layer that left its fragments no free site, and 3 more layers gave no value. The 10 chances that a precursor reacts at a collision were 4.2 decades off, too high in 8, which misses, and is no better than guessing one value for all (rev-vdW-DF2 was 4.0 decades off, too high in 8, and misses). About half of those references are our estimates from the dose that saturates a face, whereas the calculation is for its best site. The 12 chances that H₂ or CH₄ reacts at a collision with a metal were 1.6 decades off, too high in 12, which passes (rev-vdW-DF2 was 1.0 decades off, too high in 10, and passes). The 43 full layers' densities were 27% off, which misses. On metals the outcome was right for 42 of 43 molecules that react on heating, and 18 of 27 that leave whole, which misses. Another 5 of its slowest cases hadn't ended. No rate was checked for a precursor of Mo, Ru or Hf, on a native oxide, or for any precursor on a layer.", "definitions": "Energies are electronic ones, in eV, with no zero-point term. A binding energy, a top and a reaction energy count from the surface and the molecule apart, and are negative where they lie lower. A reaction's top is its highest saddle, or what stands in for one, and its products may lie higher still. Its barrier is that top above the whole molecule's bound state, as it's given. No barrier was searched between that state and the gas or a path's start, so the desorption barrier is taken as the binding's size. A reaction's values are those of the site where its path was followed, and its product may lie lower at another. A table of the fastest reaction's rates takes each method's own fastest at each temperature. But on a layer each reaction's way in from the gas was followed too, and gives the top where it's the harder step. A layer's loss counts from the intact layer, with any co-reactant apart. It's that of one of the better-held molecules, so a weaker one may go sooner, and the last ones later. A method that has no value for it is given r²SCAN+rVV10's in the fates. Those and the uptakes are a freshly dosed layer's, before any co-reactant. A star marks what is bound to the surface, and ·H a molecule or ligand that has taken up a hydrogen.", "rates": {"about": "Rates are by transition-state theory, from each named method's energies on r²SCAN+rVV10's structures, with a value for each temperature. The spread is the range of the methods' logarithms. rev-vdW-DF2 and optB88-vdW are close kin, so their agreement shows little. Gases are ideal, with their translation, rigid rotation, symmetry number and spin. Calculated vibrations are r²SCAN+rVV10's harmonic ones, of the whole molecule and of the surface's light atoms that it engages. A small imaginary one counts as real, and any under 50 cm⁻¹ is raised to that. Estimated vibrations come from a rule of ours, which turns a gas's rigid motions into soft vibrations and is fitted to calculated ones, so their prefactors are only typical ones. On 919 calculated states, most of them outside that fit, it misses the free energy's thermal part by 12% on average (about 13-fold in a rate at 280 °C), and by far more with bulky ligands, so it's shifted to match a like calculated state where there is one. For a bulky precursor that is bonded or reacting on an insulator's layer, that shift instead comes from fits of ours to how tightly its structure is held, made on about 4,000 calculated states. With each face left out in turn, they miss those states' thermal part by 5% on average (about threefold in a rate at 250 °C). They're less sure in the most crowded states, and at a top that is no saddle. Every site is taken to cover 0.2 nm², to match the calculated one, to ignore its neighbours and to trap each molecule that strikes it while it's empty. Desorption follows from that by detailed balance. “At once” marks a constant over kT/h, about 10¹³ s⁻¹, where this theory fails and no spread is given. A reaction's rate is how fast an unreacted site is converted for good, if that were its only reaction. A product can fall back until its by-product leaves, or until a further step uses it up, which is assumed to take a second. Only the time that a site spends unreacted is counted, so a rate can exceed that step's. A reaction with no barrier, whose product lies below the bound molecule, is taken straight from the gas, with no wait as that molecule, so its rate is an upper limit. A layer's group that leaves as a molecule counts as lost only once it's in the gas. An H atom that splits off an arriving molecule on a metal is assumed not to return. The rate includes the wait for a molecule, so it can't exceed the collisions, and methods that all reach that limit may still differ on the barrier. Tunnelling, other conformers and a weakly bound molecule's free gliding are left out, so the spread isn't the whole error. These are single steps on an ideal face, and not rates of growth.", "celsius": [150, 250, 350], "pressures_Pa": {"precursor": 10, "inhibitor": 100, "co-reactant": 100}}, "surfaces": {"Cu(111)": {"is": "bare Cu(111)", "work_function_eV": {"r²SCAN+rVV10": 4.94}}, "HfO₂": {"is": "amorphous HfO₂ with 6.7 OH per nm²", "note": "This is one patch of 1.2 nm² of one glass, whose sites differ from each other and from other patches'.", "slab's_band_edges_from_the_vacuum_eV": {"r²SCAN+rVV10": {"highest_filled": -5.68, "lowest_empty": -1.39}, "HSE06-D3(BJ)": {"highest_filled": -6.37, "lowest_empty": -1.07}}}}, "precursor_on_the_clean_surfaces": {"Cu(111)": {"cell": "1.48 nm², 108 atoms before the gas, 3×3 k-points and 540 eV", "whole_molecule": {"held_by": "2 bonds between its O and the face's Cu and 3 bonds between its Hf and the face's Cu", "shortest_distances_Å": {"its O to the face's Cu": 2.12, "its Hf to the face's Cu": 3.16}, "its_most_stretched_bond": "Hf–O, by 4%", "bader_charge_of_the_bound_molecule_e": -0.06, "binding_energy_eV": {"r²SCAN+rVV10": -1.99, "rev-vdW-DF2": -1.39, "optB88-vdW": -1.7, "spread": "0.60 eV (30%)"}, "vibrations": "calculated", "desorption": {"log10_prefactor_per_second_at_250_C": 19.8, "log10_rate_constant_per_second": {"r²SCAN+rVV10": [-3.6, 0.9, 3.9], "rev-vdW-DF2": [3.6, 6.7, 8.8], "optB88-vdW": [-0.1, 3.7, 6.2], "spread": [7.2, 5.8, 4.9]}}}, "fastest_reaction_by_r²SCAN+rVV10_at_250_C": {"equation": "Hf(OiPr)₄ → C₁₂H₂₇HfO₄* + H*, by C–H scission", "doubts": ["Some of these results are doubtful; see the notes after them."], "sort": "scission of one of its C–H bonds", "lengths_at_its_top_Å": {"C–H, parting": 1.74}, "bader_charge_of_the_gas's_atoms_at_its_end_e": 0.19, "reaction_energy_eV": {"r²SCAN+rVV10": -1.32, "rev-vdW-DF2": -0.68, "optB88-vdW": -0.97, "spread": "0.64 eV (48%)"}, "vibrations": "calculated", "log10_prefactor_per_second_at_250_C": 12.4, "notes_on_the_results": {"doubts": ["By r²SCAN+rVV10 at 250 °C its H could return within a second, so its rate holds only if that H is carried off."]}}, "other_reactions": [{"equation": "Hf(OiPr)₄ → Hf(OiPr)₃* + OiPr*", "r²SCAN+rVV10": {"reaction_energy_eV": -1.75}, "notes_on_the_results": {"doubts": ["At 250 °C its product mostly falls back."]}}]}, "HfO₂": {"cell": "2.39 nm², 210 atoms before the gas, 1×1 k-points and 540 eV", "whole_molecule": {"held_by": "2 bonds between its Hf and the face's O, 1 bond between its O and the face's Hf and 2 hydrogen bonds between its O and the face's H", "shortest_distances_Å": {"its Hf to the face's O": 2.16, "its O to the face's Hf": 2.18, "its O to the face's H": 1.6}, "its_most_stretched_bond": "Hf–O, by 11%", "bader_charge_of_the_bound_molecule_e": 0.02, "binding_energy_eV": {"r²SCAN+rVV10": -3.46, "rev-vdW-DF2": -2.86, "optB88-vdW": -3.36, "HSE06-D3(BJ)": -3.51, "ωB97M-V": -3.6, "spread": "0.74 eV (21%)"}, "vibrations": "calculated", "desorption": {"log10_prefactor_per_second_at_250_C": 23.5, "log10_rate_constant_per_second": {"r²SCAN+rVV10": [-17.0, -9.3, -4.0], "rev-vdW-DF2": [-9.9, -3.5, 0.8], "optB88-vdW": [-15.8, -8.3, -3.2], "HSE06-D3(BJ)": [-17.6, -9.7, -4.4], "ωB97M-V": [-18.7, -10.6, -5.2], "spread": [8.8, 7.1, 6.0]}}}, "fastest_reaction_by_r²SCAN+rVV10_at_250_C": {"equation": "O–H* + Hf(OiPr)₄ → O–Hf(OiPr)₃* + iPrOH", "sort": "exchange of its OiPr with the face's O–H", "lengths_at_its_top_Å": {"O–H, parting": 1.26, "H–O, forming": 1.17, "Hf–O, forming": 2.12}, "reaction_energy_with_the_by_product_in_the_gas_eV": {"r²SCAN+rVV10": -1.94, "rev-vdW-DF2": -1.5, "optB88-vdW": -1.84, "HSE06-D3(BJ)": -2.01, "ωB97M-V": -2.01, "spread": "0.51 eV (26%)"}, "the_same_with_the_product_settled_to_a_lower_form_which_the_rates_do_not_use_eV": {"r²SCAN+rVV10": -2.05, "rev-vdW-DF2": -1.64, "optB88-vdW": -1.95, "HSE06-D3(BJ)": -2.12, "ωB97M-V": -2.12, "spread": "0.48 eV (23%)"}, "desorption_barrier_of_the_by_product_eV": {"r²SCAN+rVV10": 0.87, "rev-vdW-DF2": 0.74, "optB88-vdW": 0.89, "HSE06-D3(BJ)": 0.81, "ωB97M-V": 0.94, "spread": "0.20 eV (23%)"}, "vibrations": "calculated", "log10_prefactor_per_second_at_250_C": 12.7}, "other_reactions": [{"equation": "Hf(OiPr)₄ → Hf(OiPr)₃* + OiPr*", "doubts": ["Some of these results are doubtful; see the notes after them."], "r²SCAN+rVV10": {"reaction_energy_eV": -2.81}, "notes_on_the_results": {"doubts": ["At 250 °C its product mostly falls back.", "Its saddle is very loose, or another motion's."]}}]}}, "inhibitor_on_the_clean_surfaces": {"Cu(111)": {"cell": "0.88 nm², 64 atoms before the gas, 4×4 k-points and 510 eV", "whole_molecule": {"held_by": "no bond or hydrogen bond, going by distances", "shortest_distances_Å": {"its N to the face's Cu": 2.36}, "its_most_stretched_bond": "Si–N, by 4%", "bader_charge_of_the_bound_molecule_e": 0.0, "binding_energy_eV": {"r²SCAN+rVV10": -0.93, "rev-vdW-DF2": -0.66, "optB88-vdW": -0.81, "spread": "0.27 eV (29%)"}, "vibrations": "calculated", "desorption": {"log10_prefactor_per_second_at_250_C": 18.0, "log10_rate_constant_per_second": {"r²SCAN+rVV10": [7.8, 9.7, 11.0], "rev-vdW-DF2": [11.0, 12.4, "at once"], "optB88-vdW": [9.2, 10.9, 12.0], "spread": [3.2, 2.7, null]}}}, "fastest_reaction_by_r²SCAN+rVV10_at_250_C": {"equation": "SiMe₃(NMe₂) → C₅H₁₄NSi* + H*, by C–H scission", "doubts": ["Some of these results are doubtful; see the notes after them."], "sort": "scission of one of its C–H bonds", "lengths_at_its_top_Å": {"C–H, parting": 2.1}, "bader_charge_of_the_gas's_atoms_at_its_end_e": -0.26, "reaction_energy_eV": {"r²SCAN+rVV10": -0.37, "rev-vdW-DF2": -0.09, "optB88-vdW": -0.17, "spread": "0.28 eV (76%)"}, "vibrations": "calculated", "log10_prefactor_per_second_at_250_C": 13.2, "notes_on_the_results": {"doubts": ["By r²SCAN+rVV10 at 250 °C its H could return within a second, so its rate holds only if that H is carried off."]}}, "other_reactions": [{"equation": "SiMe₃(NMe₂) → SiMe₃* + NMe₂*", "r²SCAN+rVV10": {"reaction_energy_eV": -0.45}}]}, "HfO₂": {"whole_molecule": {"held_by": "1 bond between its N and the face's Hf", "shortest_distances_Å": {"its N to the face's Hf": 2.73}, "its_most_stretched_bond": "Si–N, by 4%", "bader_charge_of_the_bound_molecule_e": 0.02, "binding_energy_eV": {"r²SCAN+rVV10": -1.17, "rev-vdW-DF2": -0.89, "optB88-vdW": -1.18, "HSE06-D3(BJ)": -1.27, "ωB97M-V": -1.31, "spread": "0.42 eV (36%)"}, "vibrations": "calculated", "desorption": {"log10_prefactor_per_second_at_250_C": 19.3, "log10_rate_constant_per_second": {"r²SCAN+rVV10": [6.9, 9.3, 10.9], "rev-vdW-DF2": [10.4, 12.1, "at once"], "optB88-vdW": [6.9, 9.3, 10.9], "HSE06-D3(BJ)": [5.8, 8.4, 10.1], "ωB97M-V": [5.3, 8.0, 9.8], "spread": [5.1, 4.1, null]}}}, "fastest_reaction_by_r²SCAN+rVV10_at_250_C": {"equation": "O–H* + SiMe₃(NMe₂) → O–SiMe₃* + HNMe₂", "sort": "exchange of its NMe₂ with the face's O–H", "lengths_at_its_top_Å": {"O–H, parting": 1.67, "H–N, forming": 1.04, "Si–O, forming": 1.85}, "reaction_energy_with_the_by_product_in_the_gas_eV": {"r²SCAN+rVV10": -0.96, "rev-vdW-DF2": -0.85, "optB88-vdW": -0.94, "HSE06-D3(BJ)": -1.02, "ωB97M-V": -0.95, "spread": "0.17 eV (18%)"}, "desorption_barrier_of_the_by_product_eV": {"r²SCAN+rVV10": 0.95, "rev-vdW-DF2": 0.84, "optB88-vdW": 1.01, "HSE06-D3(BJ)": 0.97, "ωB97M-V": 0.93, "spread": "0.17 eV (18%)"}, "vibrations": "calculated", "log10_prefactor_per_second_at_250_C": 11.8}, "other_reactions": [{"equation": "SiMe₃(NMe₂) → SiMe₃* + NMe₂*, with further changes of bonds", "doubts": ["Some of these results are doubtful; see the notes after them."], "r²SCAN+rVV10": {"reaction_energy_eV": -1.41}, "notes_on_the_results": {"doubts": ["Bonds other than its own changed too, and the energies include that.", "Its reaction energy is that of a lower form of the product, to which no way was calculated."]}}]}}, "inhibitor_layers": {"Cu(111)": {"form": "a layer of SiC₅H₁₄N from SiMe₃(NMe₂), held by C–Cu bonds (SiMe₃(NMe₂) → SiC₅H₁₄N* + ½ H₂)", "height_Å": 6.2, "bonds_to_the_face": {"C–Cu": {"for_each_molecule": 1.5, "mean_Å": 2.17}, "N–Cu": {"for_each_molecule": 0.2, "mean_Å": 2.19}}, "share_of_the_face_hidden_from_above": 0.98, "widest_opening_from_above_Å": 0.5, "widest_opening_with_one_missing_Å": 5.2, "energy_of_adding_the_first_eV": {"r²SCAN+rVV10": -0.1, "rev-vdW-DF2": 0.21, "optB88-vdW": 0.15, "spread": "0.31 eV (310%)"}, "notes_on_the_results": {"doubts": ["By r²SCAN+rVV10 this form wouldn't be taken up in 100 s at 100 Pa and then stay for a second, between 100 and 300 °C, so the layer may not form.", "At 200 °C, with the inhibitor at 100 Pa and what it gives off at 0.1 Pa, this layer's free energy is about 2.2 eV a cell above that of the clean face, by r²SCAN+rVV10 and a lone molecule's thermal terms. So it would fill only with more of the inhibitor, or less of that gas."]}}, "HfO₂": {"height_Å": 3.5, "bonds_to_the_face": {"Si–O": {"for_each_molecule": 1.0, "mean_Å": 1.66}}, "share_of_the_face_hidden_from_above": 0.76, "widest_opening_from_above_Å": 3.5, "widest_opening_with_one_missing_Å": 5.1, "face's_protons_left_in_the_cell": {"O–H": 5}, "energy_of_adding_the_first_eV": {"r²SCAN+rVV10": -1.02, "rev-vdW-DF2": -0.89, "optB88-vdW": -1.01, "HSE06-D3(BJ)": -1.08, "ωB97M-V": -1.03, "spread": "0.19 eV (19%)"}, "loss_by_heat": {"equation": "C₃H₉OSi* + H* → C₃H₁₀OSi", "note": "In r²SCAN+rVV10 its top is crossed far faster than this, and the rate is set by the escape of what leaves.", "reaction_energy_with_the_by_product_adsorbed_eV": {"r²SCAN+rVV10": 0.79, "rev-vdW-DF2": 0.72, "optB88-vdW": 0.72, "HSE06-D3(BJ)": 0.78, "ωB97M-V": 0.82, "spread": "0.10 eV (13%)"}, "reaction_energy_with_the_by_product_in_the_gas_eV": {"r²SCAN+rVV10": 2.28, "rev-vdW-DF2": 2.02, "optB88-vdW": 2.25, "HSE06-D3(BJ)": 2.31, "ωB97M-V": 2.36, "spread": "0.34 eV (15%)"}, "vibrations": "calculated", "log10_rate_per_molecule_per_second": {"r²SCAN+rVV10": [-7.8, -2.8, 0.5], "rev-vdW-DF2": [-4.7, -0.3, 2.6], "optB88-vdW": [-7.4, 0.8], "HSE06-D3(BJ)": [-8.2, -3.1, 0.3], "ωB97M-V": [-8.7, -3.6, -0.1]}}, "loss_by_H₂O": {"equation": "C₃H₉OSi* + H₂O → C₃H₁₀OSi + OH*", "reaction_energy_with_the_by_product_in_the_gas_eV": {"r²SCAN+rVV10": 0.47, "rev-vdW-DF2": 0.45, "optB88-vdW": 0.6, "HSE06-D3(BJ)": 0.62, "ωB97M-V": 0.55, "spread": "0.17 eV (36%)"}, "vibrations": "calculated", "log10_rate_per_molecule_per_second": {"r²SCAN+rVV10": [0.6, 1.0, 1.1], "rev-vdW-DF2": [0.1, 0.3, 0.5], "optB88-vdW": [0.1, 0.5, 0.7], "HSE06-D3(BJ)": [-0.7, -0.3, 0.0], "ωB97M-V": [-0.4, 0.3, 0.5], "spread": [1.3, 1.3, 1.1]}}}}, "precursor_on_a_full_layer": {"Cu(111)": "It wasn't calculated, since this layer isn't shown to stay at any of these temperatures, by any of the methods.", "HfO₂": {"note": "These take the layer as given, though r²SCAN+rVV10 doesn't show it to stay at 350 °C.", "doubts": ["Some of these results are doubtful; see the notes after them."], "not_searched": ["The clean face's reaction Hf(OiPr)₄ → Hf(OiPr)₃* + OiPr* wasn't searched here."], "whole_molecule": {"held_by": "no bond or hydrogen bond, going by distances", "shortest_distances_Å": {"its H to the face's H": 2.0}, "height_of_its_Hf_above_the_undisturbed_layer's_highest_heavy_atom_Å": 1.3, "bader_charge_of_the_bound_molecule_e": 0.0, "binding_energy_eV": {"r²SCAN+rVV10": -1.06, "rev-vdW-DF2": -0.88, "optB88-vdW": -1.46, "HSE06-D3(BJ)": -1.18, "ωB97M-V": -1.24, "spread": "0.58 eV (55%)"}, "vibrations": "estimated", "desorption": {"log10_prefactor_per_second_at_250_C": 19.9, "log10_rate_constant_per_second": {"r²SCAN+rVV10": [8.6, 10.8, 12.2], "rev-vdW-DF2": [10.8, 12.5, "at once"], "optB88-vdW": [3.9, 6.9, 9.0], "HSE06-D3(BJ)": [7.1, 9.6, 11.2], "ωB97M-V": [6.4, 9.0, 10.7], "spread": [6.9, 5.6, null]}}}, "other_reactions": [{"equation": "O–[C₃H₉Si]* + Hf(OiPr)₄ → O–Hf(OiPr)₃* + [C₃H₉Si]OiPr, where the inhibitor's group is in square brackets", "r²SCAN+rVV10": {"reaction_energy_with_the_by_product_in_the_gas_eV": -0.56}}], "notes_on_the_results": {"doubts": ["The bound precursor comes within 2.4 Å of its periodic image, so its energy includes that contact."]}}}, "precursor_on_a_layer_with_one_molecule_missing": {"Cu(111)": "It wasn't calculated, since this layer isn't shown to stay at any of these temperatures, by any of the methods.", "HfO₂": {"note": "These take the layer as given, though r²SCAN+rVV10 doesn't show it to stay at 350 °C.", "not_searched": ["The clean face's reaction Hf(OiPr)₄ → Hf(OiPr)₃* + OiPr* wasn't searched here."], "whole_molecule": {"held_by": "no bond or hydrogen bond, going by distances", "shortest_distances_Å": {"its Hf to an inhibitor's H": 3.04}, "height_of_its_Hf_above_the_undisturbed_layer's_highest_heavy_atom_Å": -0.2, "bader_charge_of_the_bound_molecule_e": 0.0, "binding_energy_eV": {"r²SCAN+rVV10": -1.24, "rev-vdW-DF2": -1.05, "optB88-vdW": -1.59, "HSE06-D3(BJ)": -1.42, "ωB97M-V": -1.38, "spread": "0.54 eV (44%)"}, "vibrations": "estimated", "desorption": {"log10_prefactor_per_second_at_250_C": 19.9, "log10_rate_constant_per_second": {"r²SCAN+rVV10": [6.5, 9.1, 10.8], "rev-vdW-DF2": [8.7, 10.9, 12.3], "optB88-vdW": [2.2, 5.6, 7.9], "HSE06-D3(BJ)": [4.3, 7.3, 9.3], "ωB97M-V": [4.7, 7.7, 9.6], "spread": [6.5, 5.3, 4.4]}}}, "fastest_reaction_by_r²SCAN+rVV10_at_250_C": {"equation": "O–[C₃H₉Si]* + Hf(OiPr)₄ → O–Hf(OiPr)₃* + [C₃H₉Si]OiPr, where the inhibitor's group is in square brackets", "doubts": ["Some of these results are doubtful; see the notes after them."], "sort": "an attack across the Si–O bond that anchors the inhibitor", "reaction_energy_with_the_by_product_in_the_gas_eV": {"r²SCAN+rVV10": -1.2, "rev-vdW-DF2": -1.02, "optB88-vdW": -1.27, "HSE06-D3(BJ)": -1.22, "ωB97M-V": -1.17, "spread": "0.25 eV (21%)"}, "desorption_barrier_of_the_by_product_eV": {"r²SCAN+rVV10": 0.76, "rev-vdW-DF2": 0.49, "optB88-vdW": 0.93, "HSE06-D3(BJ)": 0.76, "ωB97M-V": 1.04, "spread": "0.55 eV (72%)"}, "vibrations": "estimated", "notes_on_the_results": {"doubts": ["No barrier was found on the path to its product, so its rate is an upper limit.", "That nothing hinders its way from the gas is the learned potential's finding alone."]}}, "other_reactions": [{"equation": "O–H* + Hf(OiPr)₄ → O–Hf(OiPr)₃* + iPrOH", "r²SCAN+rVV10": {"reaction_energy_with_the_by_product_in_the_gas_eV": -0.78}}, {"equation": "Hf(OiPr)₄ → its products* (H–O formed)", "doubts": ["Some of these results are doubtful; see the notes after them."], "r²SCAN+rVV10": {"reaction_energy_eV": -1.86}, "notes_on_the_results": {"doubts": ["No barrier was found.", "At 250 °C its product mostly falls back.", "That nothing hinders its way from the gas is the learned potential's finding alone.", "Other bonds changed too, or an inhibitor was pushed up, and the energies include that."]}}]}}, "comparison": {"about": "These are calculated steps on ideal slabs, and no forecast of whether or where a film grows, even where the methods agree. A rule that we built on such steps called 22 of 50 published cases of selective deposition rightly (44%), where always saying “no selectivity” gets 25. What follows comes from the same states as the rates above. The precursor's uptake is how often an empty site gains it for at least a second. Where the bound molecule stays that long, every collision is assumed to count, less any that a calculated saddle before that state turns back. Otherwise it's the collisions times the chance of its likeliest reaction that leaves its central atom there. It has a range where a product can fall back or carry that atom off, or where the whole molecule, if it ignored its neighbours, would fill most sites but leaves within a second, as the further step that uses that state up takes a second or no time. Where r²SCAN+rVV10 has a by-product leave within that second, its calculated exit is the further step, and gives no range. By our own criterion the inhibitor stays where a lone molecule takes the layer's form within 100 s at 100 Pa, and then can't return to the gas within a second. A form that loses an H to a metal, or an acidic one to a bare metallic nitride's N or a metal's adsorbed O (whose hop to the metal is assumed), stays instead unless it's over 0.2 eV uphill in free energy, with that H adsorbed or gone as H₂ at 0.1 Pa, and always where we lack the H's energy. The layer is then taken to be complete, unless heat removes one of its molecules, or takes one over the top of a scission on a metal (other than a β hydrogen's), within a second, which may only thin it, and the precursor then has no rate. Nor has it where a form that wouldn't last crosses such a top, or loses one of two fragments other than H, sooner than it returns to the gas. Otherwise, where no form stays the surface is taken to be clean, though a few molecules may still break there, and where only another form does, whose layer wasn't calculated, the precursor has no rate. A layer is full by our own cut-off on what a further molecule gains, and a missing molecule's site is as it was before the inhibitor came. Further bonds, cross-links and reactions of a molecule's leftover ligands are left out, and only a few sorts of loss were searched. A form that has given off a by-product is assumed not to return, though on a hydroxylated oxide it might, by taking a neighbouring OH's proton.", "the_inhibitor's_fate": {"Cu(111)": {"r²SCAN+rVV10": ["doesn't stay", "doesn't stay", "doesn't stay"], "rev-vdW-DF2": ["doesn't stay", "doesn't stay", "doesn't stay"], "optB88-vdW": ["doesn't stay", "doesn't stay", "doesn't stay"]}, "HfO₂": {"r²SCAN+rVV10": ["stays", "stays", "thins or decomposes"], "rev-vdW-DF2": ["stays", "stays", "thins or decomposes"], "optB88-vdW": ["stays", "stays", "thins or decomposes"], "HSE06-D3(BJ)": ["stays", "stays", "thins or decomposes"], "ωB97M-V": ["stays", "stays", "stays"]}}, "log10_of_the_precursor's_uptake_on_Cu(111)_over_that_on_HfO₂": {"without the inhibitor": {"r²SCAN+rVV10": [0.0, 0.0, 0.0], "rev-vdW-DF2": ["-1.2 to 0.0", "-2.4 to -0.7", "-3.1 to -1.7"], "optB88-vdW": [0.0, -0.1, -0.8], "spread": [1.2, 2.4, 3.1]}}, "at_250_C": {"the inhibitor": "By r²SCAN+rVV10, on Cu(111) the inhibitor doesn't stay, and on HfO₂ it stays. On HfO₂ heat removes a better-held molecule of the layer in about 10^3 s (C₃H₉OSi* + H* → C₃H₁₀OSi, +2.3 eV). What that leaves can differ from the calculated gap. On HfO₂ H₂O removes a better-held molecule of the layer in about 10^-1 s (C₃H₉OSi* + H₂O → C₃H₁₀OSi + OH*, +0.5 eV). What that leaves can differ from the calculated gap. On HfO₂ one more molecule would still lower the free energy, by about 0.8 eV, so a real layer is probably denser, and may block better. The film's own surface is like HfO₂, so in this model further doses of the inhibitor would fare on the film as they do there.", "without the inhibitor": "By r²SCAN+rVV10, on Cu(111) the precursor is taken up by reacting (Hf(OiPr)₄ → C₁₂H₂₇HfO₄* + H*, by C–H scission), at about 10^4 s⁻¹. On Cu(111) that holds only if the H that it loses doesn't return, which is unlikely unless it reacts further, as the step is uphill in free energy even with that H gone as H₂. On HfO₂ the precursor binds by 3.5 eV and stays, and is assumed to be taken up at every collision, which is an upper limit, as any barrier on its way in is left out. Its calculated uptake is within tenfold on the two by r²SCAN+rVV10 and optB88-vdW, but left undecided between the two by rev-vdW-DF2. It's over 1 s⁻¹ on both by all 3 methods."}}, "run_times": {"about": "Measured hours of all the calculations that this pair draws on, most of which other records share. A card is a GPU.", "programs": ["dft", "dft", "PET-MAD-S 1.6.0", "dft-python", "simple-dftd3 1.7"], "r²SCAN+rVV10": {"core_hours": 3591.89}, "rev-vdW-DF2": {"core_hours": 157.7}, "optB88-vdW": {"core_hours": 184.61}, "HSE06-D3(BJ)": {"core_hours": 264.19, "card_hours": 0.3}, "ωB97M-V": {"core_hours": 1472.59, "card_hours": 0.56}, "searches, and other runs": {"core_hours": 1324.1, "card_hours": 0.28}}}